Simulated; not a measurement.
{"formula": "CrF3", "space_group": "R-3c", "property": "surface energy and band edges", "of": {"face": "(1 1 -2 0)", "termination": "2 F, with F at 0.26 Å beneath it as cut"}, "method": {"name": "r²SCAN+U (U = 1 eV on Cr) on a slab, with HSE06 for the band edges that are marked so", "program": "dft", "known_error": "Magnets with a gap are untested, and on ten faces of other crystals ionisation energies were on average 0.8 eV too low in r²SCAN and 0.4 eV off in HSE06, and up to 1.7 and 1.1 too low. No slab in those tests had a U."}, "notes": ["The slab was started in the crystal's magnetic order, and no other was tried at the face.", "The band edges are the crystal's own, and leave out the face's states in the gap.", "The moments are sizes, for each element's outermost atoms, however deep those lie. Each is within a sphere whose radius is about 0.4 of its atom's shortest bond, so a change in that bond at the face changes the value by that alone.", "The cut breaks 10.6 Cr–F (1.91 Å) bonds per nm², for the two new faces together.", "With a U, the d or f electrons at a face may have several states, and no other was sought.", "The slab is bare and stoichiometric. A learned potential (PET-OMat) chose its cut and starting positions, from which r²SCAN+U relaxed it, with its middle held. A reconstruction may have been missed.", "The remaining notes are on the crystal's structure and ground state.", "In our tests on five chlorides and bromides, the gap in r²SCAN with a U was up to 1.5 eV too narrow. We have tested no fluoride, whose gap may be several eV too narrow.", "r²SCAN+U can choose the wrong magnetic order, or give one to a crystal that really has none."], "caution": "The crystal's structure or ground state is in some doubt; see the notes after the results.", "structure": {"cell": {"a": 4.916, "c": 13.296}, "sites": [["Cr", "6b", 0, 0, 0], ["F", "18e", 0.3685, 0, 0.25]], "relaxed_in": "r²SCAN+U (U = 1 eV on Cr)", "starting_structure": "a measured one from the Crystallography Open Database", "slab": {"atoms": 64, "thickness_A": 19.7, "surface_cell": {"a": 5.26, "b": 7.2, "gamma": 84.7}}}, "values": {"surface_energy_J_per_m2": 1.16, "ionisation_energy_eV": 8.99, "electron_affinity_eV": 5.43, "ionisation_energy_hse06_eV": 10.22, "electron_affinity_hse06_eV": 4.91, "gap_at_face_eV": 2.64, "filled_surface_states_above_valence_top_eV": 0.7, "empty_surface_states_below_conduction_bottom_eV": 0.23, "tensile_surface_stress_averaged_over_directions_N_per_m": -0.2, "outer_atoms_move_out_from_slab_middle_A": {"F": 0.24}, "moment_within_spheres_of_topmost_atoms_μB": {"Cr": 2.24}, "their_moment_within_spheres_in_the_crystal_μB": {"Cr": 2.4}}, "ground_state": {"method": "r²SCAN+U", "program": "dft", "energy_above_hull_meV_per_atom": 0, "magnetic_order": "antiferromagnetic"}, "notes_on_the_results": {"notes": ["The remaining notes are on the crystal's structure and ground state.", "In rougher runs, whose k-points may differ, another magnetic order lies only 2.6 meV per Cr above the one that is given, and has a gap in r²SCAN+U that is about 0.5 eV narrower."]}, "run_times": {"this_property": ["The learned potential PET-OMat, first guess at the structure, which DFT may not use (8 atoms): 14 s on 4 vCPUs (AMD EPYC).", "The learned potential PET-OMat, screening and relaxations of candidate slabs, 3 runs (at most 96 atoms): from 71 s (1 face) to 7.3 min (13 faces) on 16 vCPUs (AMD EPYC), summing to 10 min.", "r²SCAN+U single point, 12 runs (spin-polarised): from 9 s (24 atoms, 9 k-points, cell with vacuum) to 6.5 min (48 atoms, 88 k-points, cell with vacuum) on 16 vCPUs (AMD EPYC), summing to 12 min.", "r²SCAN+U single point, 3 runs (8 atoms, spin-polarised): from 7 s (140 k-points) to 9 s (150 k-points) on 4 vCPUs, summing to 23 s.", "r²SCAN+U relaxation in a fixed cell, 6 runs (spin-polarised, cell with vacuum): from 26 s (24 atoms, 16 k-points, 5 steps) to 73 s (48 atoms, 12 k-points, 5 steps) on 16 vCPUs (AMD EPYC), summing to 5.1 min.", "r²SCAN+U single point with band energies, 3 runs (spin-polarised, cell with vacuum): from 79 s (40 atoms, 20 k-points, bands at 38 k-points) to 2.1 min (64 atoms, 12 k-points, bands at 29 k-points) on 16 vCPUs (AMD EPYC), summing to 5.2 min.", "r²SCAN+U single point with band energies, 2 runs (8 atoms, bands at 1 k-point, spin-polarised): 6 s (4×4×4 k-mesh) and 7 s (108 k-points) on 4 vCPUs (AMD EPYC).", "HSE06 single point with band energies (8 atoms, 4×4×4 k-mesh, bands at 1 k-point, spin-polarised): 8 s on 16 vCPUs (AMD EPYC).", "HSE06 single point, 3 runs (spin-polarised, cell with vacuum): from 6.3 min (24 atoms, 9 k-points) to 15 min (32 atoms, 6 k-points) on 16 vCPUs (AMD EPYC), summing to 36 min.", "Together these used 18 vCPU-hours.", "These runs were for 3 cuts of its faces together."]}}